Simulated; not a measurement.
{"formula": "LaYBi", "space_group": "I4/mmm", "property": "plasma frequency and Fermi velocity", "method": {"name": "r²SCAN+rVV10", "program": "The DFT code and BoltzTraP2 26.3.1", "known_error": "In our tests on 28 metals, its plasma frequencies missed the measured ones by 13% in the median and were mostly too high, most of all in the magnets Fe and FeSn, at 1.7 and 2.6 times the measured."}, "notes": ["BoltzTraP2 interpolated the bands from 1826 irreducible k-points. The sums over the Fermi surface are at 300 K, without spin–orbit coupling. The plasma frequency is Drude's, unscreened. All electrons are taken to have one mean free path λ, which isn't calculated. Correlations that make electrons heavier are left out.", "These are the figures of the magnetic order that is given, and can change much with that order."], "caution": "The crystal's structure or ground state is in some doubt; see the notes after the results.", "values": {"plasma_frequency_eV": 3.21, "rms_fermi_velocity_1e5_m_per_s": 4.05, "resistivity_times_mean_free_path_1e-16_ohm_m2": 21.3, "lowest_plasma_frequency_eV": 1.85, "highest_plasma_frequency_eV": 3.71, "resistivity_times_mean_free_path_along_best_axis_1e-16_ohm_m2": 16.6, "resistivity_times_mean_free_path_along_worst_axis_1e-16_ohm_m2": 49.3, "spin_polarisation_of_current_percent": 8}, "structure": {"cell": {"a": 4.51, "c": 17.997}, "sites": [["La", "4c", 0, 0.5, 0], ["Y", "4e", 0, 0, 0.1796], ["Bi", "4e", 0, 0, 0.3544]], "relaxed_in": "r²SCAN+rVV10", "starting_structure": "a calculated one from the Alexandria database"}, "ground_state": {"method": "r²SCAN+rVV10", "program": "dft", "energy_above_hull_meV_per_atom": 34, "magnetic_order": "ferromagnetic"}, "notes_on_the_results": {"notes": ["The plasma frequency is 3.71 eV in the ab plane and 1.85 along c, with a root mean square of 3.21.", "The resistivity times λ is 16.6 × 10⁻¹⁶ Ω m² in the ab plane and 49.3 along c, with a harmonic mean of 21.3.", "The mean plasma frequency is 2.36 eV for the majority spin and 2.18 eV for the minority spin, which add in squares. In these sums the two spins have 0.38 and 0.35 states per eV and atom, with root-mean-square velocities of 4.12 and 3.97 × 10⁵ m/s. With one relaxation time, the current's spin polarisation is 8%, in favour of the majority spin.", "The remaining notes are on the crystal's structure and ground state.", "Another structure of this formula, one from Alexandria in space group P4/nmm, lies 31 meV per atom below the crystal.", "DFT often gives a metal weak moments that the real one lacks, so this one's may not be real."]}, "run_times": {"this_property": ["r²SCAN+rVV10 single point with band energies, 10 runs (6 atoms, 512 k-points, spin-polarised): from 9 s (bands at 48 k-points) to 68 s (bands at 320 k-points) on 16 vCPUs, summing to 4.5 min.", "BoltzTraP2, band interpolation and Boltzmann transport, 5 runs (6 atoms): from 4 s (12 bands, 48 irreducible k-points) to 26 s (12 bands, 1,826 irreducible k-points) on 4 vCPUs (AMD EPYC), summing to 48 s.", "Together these used 75 vCPU-minutes."]}}